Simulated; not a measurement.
{"formula": "CuTe2Cl", "space_group": "P2_1/c", "property": "refractive index and optical absorption", "method": {"name": "r²SCAN+rVV10 by independent particles, moved to HSE06's gap, without excitons, local fields, phonons or spin–orbit coupling", "program": "dft", "known_error": "In our tests on 54 crystals with direct gaps over 1.2 eV, it missed the refractive index measured below the gap by 3% on average, while Abbe numbers were about a quarter too high, and absorption near the edge was often only half the measured."}, "notes": ["Local fields would lower the index and the absorption most for light polarised perpendicular to its layers. In our tests on four layered semiconductors, that index less the one within the layers was 0.2 to 0.6 too high, so a large birefringence may be half the real one, and a small one many times too small or of the wrong sign. If p, d or f levels of Te form a band edge, spin–orbit coupling mixes them, which can brighten a weak or forbidden transition, though not one that parity forbids.", "The onsets share the error of HSE06's gap. In our tests on 80 compounds of Cu or Ag, HSE06 missed the measured gap by 0.35 eV on average, and was usually too narrow.", "Coordinates of k are in the reciprocal axes of the conventional cell.", "The remaining notes are on the crystal's structure and ground state.", "r²SCAN+rVV10 puts Cu's and Ag's filled d levels too high, so such a compound's gap is typically 0.6 to 1.1 eV too narrow, and can close."], "caution": "The crystal's structure or ground state is in some doubt; see the notes after the results.", "structure": {"cell": {"a": 8.167, "b": 4.976, "c": 12.093, "beta": 117.49}, "sites": [["Cu", "4e", 0.1721, 0.1451, 0.2484], ["Te", "4e", 0.2653, 0.0094, 0.6351], ["Te", "4e", 0.4181, 0.7061, 0.8591], ["Cl", "4e", 0.0887, 0.1038, 0.877]], "relaxed_in": "r²SCAN+rVV10", "starting_structure": "a measured one from the Crystallography Open Database"}, "values": {"refractive_index_at_long_wavelengths": 3.01, "electronic_permittivity": 9.07, "refractive_index_at_589_nm": 3.42, "refractive_index_at_589_nm_by_polarisation": {"along c": 3.24, "along b": 3.48, "perpendicular to the bc plane": 3.57}, "birefringence_at_long_wavelengths": 0.319, "birefringence_at_589_nm": 0.331, "abbe_number": null, "onset_of_direct_absorption_at_1_per_μm_eV": 1.61, "onset_above_band_gap_eV": 0.41, "onset_of_direct_absorption_at_10_per_μm_eV": 1.73, "direct_absorption_at_589_nm_per_μm": 21, "efficiency_of_an_ideal_solar_cell_0.5_μm_thick_by_direct_absorption_percent": 21.0}, "ground_state": {"method": "r²SCAN+rVV10", "program": "dft", "energy_above_hull_meV_per_atom": 0, "magnetic_order": "none"}, "notes_on_the_results": {"notes": ["Every transition is moved up by 0.70 eV, which makes the least direct gap 1.55 eV, as in HSE06. The band gap in HSE06 is 1.20 eV, and without phonons nothing is absorbed between the two.", "The transition across r²SCAN+rVV10's least direct gap, at a point near k = (0.42, 0, −0.42), is weak: its Kane energy 2|p|²/m is 0.07 eV, as a mean over polarisations. The first transition at that point whose mean Kane energy is 1 eV or more lies 2.15 eV higher.", "The polarisations' onsets lie close together: their spread, from where one reaches 1 per μm to where all do, is 0.05 eV.", "Up to 9 eV, the mean ε₂, smoothed, has 5 peaks, of which the lowest in energy and the most prominent are 7.5 at 2.7 eV, 8.2 at 3.8 eV, 7.5 at 4.6 eV and 5.7 at 7.9 eV.", "Light of 589 nm lies above the direct gap, so the index there is the real part of a complex one, which we haven't tested and which can change fast with the wavelength. The mean index doesn't rise from 656 nm to 486, where it is 3.68 and 3.18, so it has no Abbe number.", "Sunlight (AM1.5G) offers 40.2 mA/cm² above the band gap of 1.20 eV, of which a film 500 nm thick on a mirror, with no reflection at its front, absorbs 25.7 by direct transitions. With only the radiative loss of a perfect absorber with that gap, a film's efficiency would be 21.0%. With so indirect a gap a real film also absorbs with a phonon's help, as silicon does, and could be far more efficient.", "The remaining notes are on the crystal's structure and ground state.", "Learned potentials relaxed some other structures of this formula and put them higher, and DFT didn't calculate them, so one may still be lower."]}, "run_times": {"this_property": ["HSE06 single point with band energies (16 atoms, 36 k-points, bands at 8 k-points): 51 s on 32 vCPUs (AMD EPYC).", "r²SCAN+rVV10 single point with independent-particle optics, 2 runs (16 atoms, 80 k-points): 36 s (1 k-point for the optics, 25 empty bands) and 9.5 min (78 empty bands) on 16 vCPUs (AMD EPYC).", "Together these used 3.1 vCPU-hours."]}}